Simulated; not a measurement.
{"formula": "Pd0.746Rh0.254", "space_group": "Fm-3m", "property": "random alloy", "of": {"alloy": "Pd1-xRhx", "x": 0.254}, "method": {"name": "r²SCAN on a special quasirandom cell of 63 atoms, at 0 K and without the entropy of mixing", "program": "The DFT code, and icet 4.0 for the arrangement", "known_error": "In our tests on eight alloys of two metals, the mixing energy missed the measured or fitted one by 17 meV per atom on average, and by 48 in Cu–Au."}, "notes": ["The cell's spins were started in the ferromagnetic order that was found for Pd. No other start was tried, so a lower state may exist, and a real alloy's spins may be disordered. The mixing energy is taken from each end member's own lowest state, which for Rh has no moments.", "In our tests on metals, r²SCAN made strong magnets' moments 14% too large on average, and gave moments to many that have no magnetic order, which can also shift a mixing energy.", "Spin–orbit coupling is left out, though it is strong on Rh, and can change or remove the moments, and with them the order and any gap.", "The distances are means over each shared site's 12 nearest atoms.", "The formation energy is relative to fcc Pd (ferromagnetic in r²SCAN, unlike the real metal; the moments lower it by about 10 meV per atom) and fcc Rh.", "Our list of phases has no other structure of this formula, so none was compared."], "values": {"mixing_energy_meV_per_atom": 45.3, "interaction_parameter_eV_per_shared_site": 0.239, "formation_energy_eV_per_atom": 0.045, "net_spin_moment_μB_per_atom": 0.67, "mean_sizes_of_spin_moments_in_atomic_spheres_μB": {"Pd": 0.47, "Rh": 1.34}, "density_g_per_cm3": 11.85, "volume_Å3_per_atom": 14.78, "volume_above_vegards_law_percent": 0.9, "mean_nearest_neighbour_distances_Å": {"Pd–Pd": 2.76, "Pd–Rh": 2.75, "Rh–Rh": 2.71}}, "structure": {"cell": {"a": 3.896}, "sites": [[{"Pd": 0.746, "Rh": 0.254}, "4a", 0, 0, 0]], "relaxed_in": "r²SCAN", "starting_structure": "one between the relaxed Pd and Rh, both begun in the structure of Pd, which is a measured one from the Crystallography Open Database"}, "ground_state": {"method": "r²SCAN", "program": "dft", "energy_above_hull_meV_per_atom": 45}, "notes_on_the_results": {"notes": ["The mixing energy takes the end members on the cell's own k-points, and would be 45.1 meV per atom with them on their usual meshes. In our tests on small cells of metals, the k-points left errors of up to 4 meV per atom in the mixing energy.", "The structure is the supercell's average, in Pd's symmetry, and the atoms lie up to 0.07 Å from its sites. A learned potential took the relaxation's first steps, and DFT finished it."]}, "run_times": {"this_property": ["r²SCAN single point, 16 runs: from 1 s (1 atom, 15×15×15 k-mesh, light settings) to 2.9 min (1 atom, 7,560 k-points, spin-polarised) on 4 vCPUs, summing to 5.0 min.", "r²SCAN single point (63 atoms, 120 k-points, spin-polarised): 98 min on 32 vCPUs (AMD EPYC).", "r²SCAN relaxation, 5 runs (1 atom): from 3 s (19×19×19 k-mesh, 4 steps) to 19 s (24×24×24 k-mesh, spin-polarised, 4 steps) on 4 vCPUs, summing to 45 s.", "r²SCAN relaxation (63 atoms, 48 k-points, spin-polarised, 5 steps): 2.9 h on 16 vCPUs (AMD EPYC).", "r²SCAN single point with band energies, 2 runs (1 atom, bands at 413 k-points): 2 s (15×15×15 k-mesh) and 10 s (24×24×24 k-mesh, spin-polarised) on 4 vCPUs.", "The learned potential PET-MAD, first guess at the structure, which DFT may not use (1 atom): 13 s on 4 vCPUs (Intel Xeon).", "The learned potential PET-OMat, relaxations of the shaken end members, with the choice of their supercell (63 atoms): 31 s on 4 vCPUs (Intel Xeon).", "icet and the learned potential PET-OMat, search for a special quasirandom structure, and its relaxation to start DFT from (63 atoms): 31 s on 4 vCPUs (Intel Xeon).", "Together these used 99 vCPU-hours.", "Its runs, timed or not, include those on its pure end members."]}}